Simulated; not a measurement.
{"formula": "Bi2MnSnO6", "space_group": "R3", "property": "electric field gradients and quadrupole couplings", "method": {"name": "r²SCAN+U (U = 1.7 eV on Mn)", "program": "dft", "known_error": "In our tests on 74 crystals, none a known magnet or with a U, 83 quadrupole couplings lay typically 10% from the measured ones, but small ones can be far off, and in four salts with nearly degenerate d orbitals Fe's Mössbauer splittings were mostly 1.6 to 3 times too large."}, "notes": ["The gradients are for atoms at rest. Vzz is the tensor's principal value of largest size. A coupling is the size of eQVzz/h, for the isotope's tabulated quadrupole moment Q (Stone, IAEA, INDC(NDS)-0833, 2021, and for Bi arXiv:2503.19488). A site's number counts its element's sites in the structure's order. The gradients are calculated with harder PAW data than usual, which can change the gradients at elements other than Bi by about a tenth.", "Spin–orbit coupling is left out, which can move the gradients at and beside Bi and Sn. In our tests it moved some heavy elements' by next to nothing, and Bi's in Bi₂Se₃ by over half.", "The gradients are those of the magnetic state, whose order, uneven filling of the orbitals or slight distortion can give a site a gradient or an asymmetry that the structure's symmetry forbids. Where it makes a site's atoms differ, the largest is given. An NQR line leaves out the hyperfine field of that order, which would split it.", "The remaining notes are on the crystal's structure and ground state.", "In our tests on oxides, the gap in r²SCAN with a U missed measured ones by 0.5 eV on average, and was about as often too wide as too narrow.", "With spin–orbit coupling a gap in r²SCAN+U is usually too narrow, so it needn't be nearer the real one than the gap without.", "r²SCAN+U can choose the wrong magnetic order, or give one to a crystal that really has none."], "caution": "Some of these results are doubtful; see the notes after them.", "values": {"sites": {"Bi1": {"Vzz_1e21_V_per_m2": -23.6, "asymmetry": 0.0, "Vzz_axis": "along c", "isotope": "209Bi", "quadrupole_coupling_size_MHz": 241, "highest_NQR_line_MHz": 40.2}, "Bi2": {"Vzz_1e21_V_per_m2": -41.9, "asymmetry": 0.0, "Vzz_axis": "along c", "isotope": "209Bi", "quadrupole_coupling_size_MHz": 427, "highest_NQR_line_MHz": 71.2}, "Mn": {"Vzz_1e21_V_per_m2": 3.15, "asymmetry": 0.01, "isotope": "55Mn", "quadrupole_coupling_size_MHz": 25.1, "highest_NQR_line_MHz": 7.54}, "Sn": {"Vzz_1e21_V_per_m2": 3.89, "asymmetry": 0.01}, "O1": {"Vzz_1e21_V_per_m2": -5.3, "asymmetry": 0.93, "isotope": "17O", "quadrupole_coupling_size_MHz": 3.28, "highest_NQR_line_MHz": 0.878}, "O2": {"Vzz_1e21_V_per_m2": -4.29, "asymmetry": 0.43, "isotope": "17O", "quadrupole_coupling_size_MHz": 2.66, "highest_NQR_line_MHz": 0.771}}}, "structure": {"cell": {"a": 5.786, "c": 14.419}, "sites": [["Bi", "3a", 0, 0, 0], ["Bi", "3a", 0, 0, 0.4983], ["Mn", "3a", 0, 0, 0.2215], ["Sn", "3a", 0, 0, 0.7122], ["O", "9b", 0.095, 0.3506, 0.7767], ["O", "9b", 0.0969, 0.7238, 0.2787]], "relaxed_in": "r²SCAN+U (U = 1.7 eV on Mn)", "starting_structure": "a calculated one from the Alexandria database"}, "ground_state": {"method": "r²SCAN+U", "program": "dft", "energy_above_hull_meV_per_atom": 38, "magnetic_order": "antiferromagnetic"}, "notes_on_the_results": {"notes": ["By Löwdin's projections, Bi1's p orbital along the axis of Vzz holds 0.60 electrons, and the two across it 0.53 each on average; Bi2's p orbital along the axis of Vzz holds 0.62 electrons, and the two across it 0.53 each on average. These counts move charge from anions to cations, so they compare only between sites with like neighbours, and to about 0.03 electron. In our tests an imbalance of under 0.2 electron followed the gradient poorly.", "Where the asymmetry is near 1, Vzz's sign and axis say little."]}, "run_times": {"this_property": ["r²SCAN+U single point with electric field gradients (20 atoms, 162 k-points, spin-polarised, 800 eV cutoff): 1.8 min on 16 vCPUs (AMD EPYC).", "r²SCAN+U single point (20 atoms, 162 k-points, spin-polarised): 2.4 min on 16 vCPUs (AMD EPYC).", "Together these used 67 vCPU-minutes."]}}